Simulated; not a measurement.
{"material": "amorphous SiO₂/largely crystalline HfO₂ with an oxide layer of 50% Be and 50% Nb", "family": "dipole layers between amorphous silica and largely crystalline hafnia", "design": {"dopant": "Nb", "codopant": "Be", "share": 50}, "added_cations_1e14_per_cm2": {"Be": 3.63, "Nb": 3.63}, "method": "Learned potentials made this structure. NEP89 quenched the two films, and PET-MAD relaxed them, and then, with every mass set to 25 u, melted the middle of the stack at 5000 K, held it at 3200 K for 4.5 ps, cooled it to 1400 K in 9 ps and then to 100 K, and relaxed it. r²SCAN at 500 eV (PAW, Γ point, dipole correction) then relaxed it for up to 12 steps, towards 0.12 eV/Å. Atoms tagged 0 stayed where the potentials put them, and those tagged 2 moved as one body. The undoped stacks' and crystalline oxides' values were calculated beforehand in the DFT code, with the same PAW files. A threshold shift is the vacuum step of a blank, which is the same stack with a layer of HfO₂, less this stack's.", "check_against_measurements": "This method missed its check: for six elements, differences between mean shifts were 0.32 V off, where 0.25 was allowed and predicting no change gives 0.44. That supports a large change's direction, and not its size. The other quantities are unchecked. No measured shift was compared for Be. No measured shift was compared for Nb.", "limits": "There is no silicon channel, gate metal or fixed charge, and the layer was put at the interface by hand. The potentials have no explicit long-range electrostatics. PET-MAD's energies favour large dipoles more than r²SCAN's do, so it probably exaggerates differences between layers. The slab's free faces can set its gap. The melt's height is fixed by an assumed volume for each oxide, which the added thickness mostly repeats.", "note": "This is one small glass. Its step scatters from glass to glass by 0.6 to 1.2 V, depending on the layer, so only the mean of many is a prediction. A state's shares are as the DFT code divides it among the atoms, and another division would give other shares.", "zero_of_the_shifts": "The blank only adds HfO₂ to HfO₂, which should shift nothing, yet its vacuum step lies 0.26 ± 0.05 V from that of the stack with no layer, for an unknown cause. So the zero of these shifts is unsure by about that much, and those from the blank were mostly more negative than the measured ones. This layer's mean shift is negative from the blank and positive from the stack with no layer, so the calculation doesn't show which way it moves a threshold.", "threshold_shift_of_all_cells_V": {"mean": -0.103, "standard_error": 0.074, "cells": 126, "mean_from_the_stack_with_no_layer": 0.166}, "r2SCAN": {"vacuum_step_hafnia_less_silica_eV": -1.968, "slab_gap_eV": 2.945, "highest_filled_state_shares": {"O": 0.94, "Si": 0.03, "Hf": 0.0, "Be": 0.03, "Nb": 0.0}, "lowest_empty_state_shares": {"O": 0.31, "Si": 0.0, "Hf": 0.06, "Be": 0.0, "Nb": 0.62}, "threshold_shift_V": 0.272, "largest_force_left_eV_per_angstrom": 0.093, "dopants": {"Be": {"effective_coordination_number": 2.8, "oxygen_bond_angstrom": 1.532, "share_of_its_oxygens_on_Si": 0.64, "share_of_its_oxygens_on_Hf": 0.36}, "Nb": {"effective_coordination_number": 5.04, "oxygen_bond_angstrom": 1.939, "share_of_its_oxygens_on_Si": 0.0, "share_of_its_oxygens_on_Hf": 0.95}}, "Si_O_Si_bridges": 43, "oxygens_on_one_Si": 10, "O_O_bonds": 0}, "structure_from_the_learned_potentials": {"cell_angstrom": [10.5, 10.5, 29.0], "elements": "O O O O O Si Si O O O O O O O Si O O Si O O O Si Si Si Si O O Si O O O Si O Si O O O O O O O Si O O O Si O Si O O Si Si O O Si O Si O O Si Si O O O Si O Si O O Si O Si O O O O Hf Hf O Hf Hf O O O O O O O O Hf O O Hf Hf O Hf O Hf Hf O O O Hf O Hf Hf O Hf O Hf O O O O Hf O Hf Hf O Hf O Hf O Hf O O O O O O O O O O O O O O O Hf Hf Hf O O O Be Nb Nb Nb O O O Be O O O O Be O Nb Be O O O O O", "tags": "0001000011000001111000010111010011111001001001101011111011010011100111102112122122111112222121222111112112221121221212221112111222121122212121121111111111111111111111", "positions_angstrom": [[8.595, 2.858, 5.431], [7.49, 2.323, 7.741], [4.572, 2.184, 8.025], [3.707, 6.336, 12.062], [8.938, 7.068, 8.682], [7.246, 3.088, 6.332], [4.482, 1.883, 6.436], [7.182, 4.684, 6.615], [10.123, 4.48, 18.11], [5.537, 10.329, 8.969], [0.291, 10.341, 8.095], [3.583, 8.041, 5.979], [9.866, 8.601, 6.389], [5.073, 6.066, 6.543], [10.054, 2.414, 6.033], [7.387, 3.678, 11.981], [1.967, 4.493, 12.218], [4.948, 1.33, 9.345], [3.588, 0.654, 9.985], [5.875, 2.416, 5.752], [7.478, 7.368, 6.581], [3.532, 6.531, 6.583], [8.811, 2.454, 8.663], [4.262, 7.853, 11.977], [6.568, 6.095, 7.118], [8.563, 3.752, 9.555], [3.411, 8.902, 12.84], [2.735, 10.395, 12.802], [2.935, 6.519, 8.104], [3.491, 4.705, 10.033], [10.207, 0.818, 5.695], [3.209, 9.513, 6.567], [3.731, 1.088, 12.562], [7.131, 8.413, 12.182], [10.201, 1.018, 14.637], [3.717, 2.554, 14.715], [8.982, 1.165, 9.577], [2.65, 5.409, 5.769], [6.499, 6.269, 8.739], [5.823, 2.208, 10.404], [4.184, 0.282, 6.191], [2.167, 3.931, 6.31], [1.118, 5.709, 10.016], [8.343, 9.506, 8.208], [10.048, 2.59, 7.643], [7.665, 6.918, 9.71], [5.991, 1.912, 13.19], [9.527, 10.202, 9.105], [8.032, 5.886, 10.882], [0.786, 3.398, 5.607], [3.468, 4.813, 11.647], [0.537, 10.142, 14.605], [9.914, 9.482, 10.497], [4.193, 8.415, 10.438], [0.701, 5.391, 11.588], [2.064, 4.099, 7.945], [4.073, 9.67, 9.438], [8.374, 7.807, 12.956], [1.741, 9.798, 5.971], [8.519, 4.378, 11.017], [8.673, 8.107, 7.413], [3.147, 9.31, 8.169], [5.02, 0.052, 14.793], [5.75, 7.632, 12.557], [6.303, 0.371, 13.854], [3.262, 2.797, 5.906], [2.335, 5.307, 9.016], [7.24, 8.241, 10.54], [8.203, 3.027, 16.134], [6.012, 2.856, 11.854], [6.723, 9.967, 12.578], [0.245, 10.005, 6.505], [3.957, 2.736, 23.502], [5.074, 2.759, 19.8], [0.373, 6.667, 12.476], [1.515, 2.735, 23.563], [8.847, 1.213, 16.065], [2.665, 4.485, 23.137], [9.165, 7.984, 21.548], [0.989, 2.836, 18.165], [0.076, 6.234, 22.038], [9.206, 9.74, 23.499], [0.408, 9.538, 16.099], [7.853, 6.371, 19.616], [7.508, 5.994, 16.484], [7.643, 0.494, 17.747], [10.28, 6.325, 19.955], [9.205, 2.739, 23.501], [6.764, 2.737, 23.556], [2.664, 0.984, 23.136], [6.444, 0.987, 21.738], [0.047, 9.182, 13.352], [7.911, 4.486, 23.13], [3.694, 4.539, 19.32], [1.515, 9.733, 23.561], [0.078, 2.736, 22.032], [9.167, 0.993, 21.545], [3.708, 0.98, 15.97], [3.692, 1.009, 19.296], [10.152, 1.141, 17.803], [0.625, 6.141, 16.222], [7.766, 2.54, 19.723], [2.664, 7.983, 23.138], [0.858, 3.208, 16.069], [7.79, 4.648, 15.193], [5.326, 6.237, 22.028], [6.44, 4.487, 21.739], [7.911, 7.986, 23.13], [2.156, 7.952, 17.921], [8.928, 0.934, 19.459], [3.917, 0.987, 21.551], [5.057, 6.206, 19.869], [6.764, 6.237, 23.554], [3.957, 9.739, 23.508], [3.607, 7.958, 19.421], [3.916, 7.991, 21.552], [1.025, 9.646, 18.031], [7.914, 0.987, 23.128], [1.193, 0.986, 21.747], [0.08, 9.734, 22.032], [2.537, 6.22, 19.708], [8.75, 4.419, 19.512], [2.812, 5.037, 14.946], [5.327, 2.736, 22.03], [7.778, 9.674, 19.868], [2.17, 4.549, 17.924], [10.292, 2.665, 19.89], [1.191, 4.487, 21.751], [1.517, 6.234, 23.569], [3.96, 6.237, 23.505], [10.329, 9.765, 19.807], [6.765, 9.737, 23.556], [4.14, 2.699, 17.093], [10.111, 7.951, 18.079], [9.162, 4.493, 21.546], [3.913, 4.491, 21.548], [9.206, 6.236, 23.51], [6.894, 4.391, 18.557], [1.192, 7.981, 21.75], [0.98, 6.23, 18.28], [5.326, 9.738, 22.033], [6.364, 6.341, 18.108], [5.162, 9.846, 19.921], [6.442, 7.988, 21.74], [5.773, 4.407, 14.914], [9.891, 7.763, 12.978], [4.209, 4.192, 15.874], [8.896, 7.998, 19.472], [6.33, 9.679, 18.383], [5.082, 8.094, 18.006], [4.871, 0.326, 17.646], [7.505, 8.18, 17.982], [4.19, 2.272, 13.297], [2.244, 0.863, 17.537], [7.52, 0.445, 14.877], [4.584, 3.695, 12.238], [2.177, 0.027, 14.435], [0.246, 9.765, 11.734], [9.992, 4.301, 11.626], [0.837, 4.76, 15.114], [6.444, 3.099, 19.201], [1.521, 0.007, 11.801], [2.535, 2.672, 19.526], [9.613, 4.781, 14.331], [2.606, 9.809, 19.547], [4.635, 5.277, 17.468]]}, "structure_after_r2SCAN": {"cell_angstrom": [10.5, 10.5, 29.0], "elements": "O O O O O Si Si O O O O O O O Si O O Si O O O Si Si Si Si O O Si O O O Si O Si O O O O O O O Si O O O Si O Si O O Si Si O O Si O Si O O Si Si O O O Si O Si O O Si O Si O O O O Hf Hf O Hf Hf O O O O O O O O Hf O O Hf Hf O Hf O Hf Hf O O O Hf O Hf Hf O Hf O Hf O O O O Hf O Hf Hf O Hf O Hf O Hf O O O O O O O O O O O O O O O Hf Hf Hf O O O Be Nb Nb Nb O O O Be O O O O Be O Nb Be O O O O O", "tags": "0001000011000001111000010111010011111001001001101011111011010011100111102112122122111112222121222111112112221121221212221112111222121122212121121111111111111111111111", "positions_angstrom": [[8.595, 2.858, 5.431], [7.49, 2.323, 7.741], [4.572, 2.184, 8.025], [3.68, 6.378, 12.031], [8.938, 7.068, 8.682], [7.246, 3.088, 6.332], [4.482, 1.883, 6.436], [7.182, 4.684, 6.615], [10.065, 4.587, 17.909], [5.568, 10.327, 8.938], [0.291, 10.341, 8.095], [3.583, 8.041, 5.979], [9.866, 8.601, 6.389], [5.073, 6.066, 6.543], [10.054, 2.414, 6.033], [7.389, 3.719, 11.967], [1.956, 4.528, 12.204], [4.975, 1.324, 9.324], [3.622, 0.648, 9.965], [5.875, 2.416, 5.752], [7.478, 7.368, 6.581], [3.532, 6.531, 6.583], [8.811, 2.454, 8.663], [4.265, 7.883, 11.948], [6.568, 6.095, 7.118], [8.542, 3.761, 9.538], [3.418, 8.955, 12.788], [2.731, 10.444, 12.691], [2.935, 6.519, 8.104], [3.486, 4.715, 10.024], [10.207, 0.818, 5.695], [3.209, 9.513, 6.567], [3.714, 1.147, 12.464], [7.107, 8.438, 12.145], [10.161, 1.072, 14.495], [3.637, 2.67, 14.568], [8.992, 1.168, 9.584], [2.65, 5.409, 5.769], [6.499, 6.269, 8.739], [5.857, 2.219, 10.367], [4.184, 0.282, 6.191], [2.167, 3.931, 6.31], [1.114, 5.742, 9.997], [8.343, 9.506, 8.208], [10.048, 2.59, 7.643], [7.663, 6.924, 9.7], [5.974, 1.949, 13.128], [9.527, 10.202, 9.105], [8.059, 5.907, 10.878], [0.786, 3.398, 5.607], [3.459, 4.852, 11.628], [0.518, 10.208, 14.474], [9.889, 9.444, 10.476], [4.228, 8.419, 10.407], [0.689, 5.405, 11.549], [2.064, 4.099, 7.945], [4.104, 9.673, 9.408], [8.348, 7.849, 12.939], [1.741, 9.798, 5.971], [8.528, 4.393, 10.992], [8.673, 8.107, 7.413], [3.147, 9.31, 8.169], [4.964, 0.13, 14.698], [5.743, 7.637, 12.549], [6.256, 0.402, 13.765], [3.262, 2.797, 5.906], [2.335, 5.307, 9.016], [7.218, 8.245, 10.515], [8.088, 3.141, 15.883], [6.015, 2.894, 11.804], [6.655, 9.99, 12.487], [0.245, 10.005, 6.505], [3.897, 2.846, 23.298], [5.033, 2.872, 19.605], [0.348, 6.656, 12.477], [1.455, 2.846, 23.359], [8.78, 1.345, 15.884], [2.605, 4.595, 22.933], [9.105, 8.095, 21.344], [0.939, 2.943, 17.952], [0.016, 6.344, 21.834], [9.146, 9.85, 23.295], [0.426, 9.594, 15.955], [7.79, 6.486, 19.418], [7.435, 6.105, 16.277], [7.579, 0.62, 17.564], [10.212, 6.425, 19.746], [9.145, 2.849, 23.297], [6.704, 2.847, 23.352], [2.604, 1.095, 22.932], [6.385, 1.098, 21.534], [0.048, 9.21, 13.249], [7.851, 4.597, 22.926], [3.644, 4.636, 19.108], [1.455, 9.843, 23.358], [0.018, 2.847, 21.829], [9.107, 1.103, 21.341], [3.639, 1.105, 15.827], [3.642, 1.134, 19.111], [10.084, 1.259, 17.593], [0.57, 6.24, 16.023], [7.709, 2.649, 19.531], [2.604, 8.094, 22.935], [0.79, 3.366, 15.847], [7.693, 4.783, 14.96], [5.266, 6.347, 21.824], [6.38, 4.598, 21.535], [7.851, 8.096, 22.927], [2.112, 8.046, 17.742], [8.869, 1.053, 19.258], [3.857, 1.098, 21.347], [5.0, 6.329, 19.67], [6.704, 6.348, 23.35], [3.898, 9.85, 23.304], [3.565, 8.044, 19.221], [3.856, 8.101, 21.348], [0.996, 9.747, 17.873], [7.854, 1.098, 22.924], [1.133, 1.096, 21.543], [0.02, 9.845, 21.828], [2.479, 6.309, 19.508], [8.697, 4.53, 19.309], [2.777, 5.197, 14.786], [5.267, 2.847, 21.826], [7.717, 9.784, 19.677], [2.119, 4.649, 17.722], [10.24, 2.775, 19.683], [1.131, 4.598, 21.547], [1.457, 6.344, 23.365], [3.9, 6.347, 23.301], [10.265, 9.881, 19.612], [6.705, 9.848, 23.352], [4.079, 2.821, 16.945], [10.065, 8.066, 17.89], [9.102, 4.603, 21.342], [3.853, 4.601, 21.345], [9.146, 6.346, 23.306], [6.846, 4.503, 18.356], [1.133, 8.091, 21.546], [0.933, 6.328, 18.076], [5.266, 9.848, 21.829], [6.316, 6.455, 17.893], [5.119, 9.951, 19.731], [6.382, 8.098, 21.536], [5.678, 4.531, 14.709], [9.865, 7.793, 12.925], [4.135, 4.318, 15.697], [8.837, 8.104, 19.267], [6.28, 9.792, 18.195], [5.037, 8.216, 17.805], [4.812, 0.445, 17.481], [7.47, 8.302, 17.776], [4.158, 2.337, 13.187], [2.175, 0.999, 17.366], [7.492, 0.43, 14.764], [4.586, 3.731, 12.171], [2.143, 0.12, 14.301], [0.256, 9.762, 11.666], [10.012, 4.286, 11.568], [0.777, 4.903, 14.865], [6.397, 3.209, 18.992], [1.531, 0.002, 11.674], [2.475, 2.786, 19.335], [9.522, 4.898, 14.157], [2.569, 9.915, 19.344], [4.578, 5.4, 17.289]]}, "run_times": ["melt and quench of 2 cells with the learned potential PET-MAD, 64 runs (166 atoms): 3,505 to 8,430 s each on 4 vCPUs (AMD EPYC).", "r²SCAN relaxation, 128 runs (166 atoms): 115 to 928 s each on 16 vCPUs (AMD EPYC, Intel Xeon).", "HSE06 single point, 4 runs (166 atoms): 408 to 660 s each on 16 vCPUs (AMD EPYC, Intel Xeon)."]}